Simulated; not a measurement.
{"material": "β-Al₁.₅In₀.₂₅Ga₀.₂₅O₃/β-Al₁.₂₅Ga₀.₇₅O₃ on β-Al₁.₅In₀.₂₅Ga₀.₂₅O₃(010)", "family": "junctions of β-Ga₂O₃'s alloys", "design": {"substrate": "beta-Al1.5In0.25Ga0.25O3", "face": "010", "first": "beta-Al1.5In0.25Ga0.25O3", "second": "beta-Al1.25Ga0.75O3"}, "junction": "β-Al₁.₅In₀.₂₅Ga₀.₂₅O₃/β-Al₁.₂₅Ga₀.₇₅O₃ on β-Al₁.₅In₀.₂₅Ga₀.₂₅O₃(010)", "structure": "β-gallia", "substrate": "β-Al₁.₅In₀.₂₅Ga₀.₂₅O₃", "face": "(010)", "method": {"program": "dft", "version": "0.2.0 for most permittivities and relaxations of superlattices", "settings": "PAW at 520 eV. Each layer is relaxed in r²SCAN as a strained bulk crystal. Its band edges are those of a dielectric-dependent hybrid, which is PBE0 with its share of exact exchange set once to the inverse of the layer's electronic permittivity in r²SCAN. r²SCAN adds the shifts from a finer k-mesh and from spin–orbit coupling. The potentials at the atoms of an r²SCAN superlattice line up the two layers, whose middles are held while the interfaces relax, and the barriers are the mean of its two interfaces'."}, "check_against_measurements": {"summary": "The barrier for electrons was compared with 10 measured junctions of β-(Al,Ga)₂O₃ on β-Ga₂O₃ (Bhuiyan et al., 2020, 2021 and 2023; Wakabayashi et al., 2018), each a valence offset from photoemission plus measured gaps, with up to 52% Al, which was rounded to eighths. Its mean error was 0.07 eV in a value and 0.12 eV in a change between two junctions, but nine of the ten come from one laboratory and are uncertain by 0.15 to 0.2 eV, and four are on (100), which isn't offered here since its calculated value depends by up to 0.2 eV on where the alloy's cell is cut. The barrier for holes, on which the type of alignment rests, failed its check, and the face's effect, alloys with In or more Al, other substrates and the gaps are unchecked.", "properties": {"barrier for electrons": {"bar": "met", "least_change_taken_as_resolved": "0.2 eV"}}, "failed": {"barrier for holes": "an error in a change of 0.133 eV, against a bar of 0.06 and 0.125 for predicting no change"}}, "warnings": "An alloy is one small ordered cell, the interfaces are undoped, and the atoms don't vibrate. Whether a layer could be grown, or would relax its strain, separate or take another structure, is untested.", "definitions": "The barrier for electrons is the second layer's conduction edge less the first's, and that for holes is the first's valence edge less the second's. Of the four methods, the last is the result, and the only one that the check against measurements speaks of. The substrate only sets the lattice in the plane. Strain is positive under tension, against a lattice that in an alloy is interpolated linearly between calculated ones.", "barriers_from_the_first_layer_into_the_second_eV": {"r²SCAN": {"electrons": 0.347, "holes": -0.112}, "HSE06": {"electrons": 0.387, "holes": -0.1}, "dielectric-dependent hybrid": {"electrons": 0.383, "holes": -0.128}, "that hybrid with spin–orbit coupling": {"electrons": 0.382, "holes": -0.128}}, "calculated_alignment": "staggered (type II)", "layers": [{"material": "β-Al₁.₅In₀.₂₅Ga₀.₂₅O₃", "is_an_ordered_model_of_an_alloy": true, "strains_along_the_cell_vectors_in_the_plane_percent": [0.0, 0.0], "principal_strains_in_the_plane_percent": [0.0, 0.0], "strain_along_the_growth_percent": 0.08, "mean_bonds_A": {"In–O": 2.127, "Al–O": 1.948, "Al–O in tetrahedra": 1.778, "Ga–O in tetrahedra": 1.824}, "electronic_permittivity_r2scan": 3.21, "share_of_exact_exchange": 0.312, "orbitals_of_the_edges_r2scan": {"valence": {"O 2p": 0.978, "Al 3p": 0.013}, "conduction": {"O 2s": 0.277, "O 2p": 0.119, "In 5s": 0.218, "Al 3s": 0.197, "Al 3p": 0.02, "Ga 4s": 0.159, "Ga 4p": 0.006}}, "gap_eV": {"r²SCAN": 3.889, "HSE06": 4.978, "dielectric-dependent hybrid": 6.357, "that hybrid with spin–orbit coupling": 6.358}, "structure_before_relaxing_A": {"symbols": ["O", "O", "O", "O", "O", "O", "O", "O", "O", "O", "O", "O", "In", "Al", "Al", "Al", "Al", "Al", "Ga", "Al"], "cell": [[5.719, 0.0, 0.0], [-2.825538, 11.7665, 0.0], [0.0, 0.0, 2.989]], "positions": [[0.162876, 1.941473, 0.0], [2.730979, 2.035605, 0.0], [0.068316, 5.836184, 0.0], [2.825146, 5.930316, 0.0], [0.162483, 9.730896, 0.0], [2.730585, 9.825028, 0.0], [4.237915, 0.047066, 1.4945], [1.575252, 3.847646, 1.4945], [4.143355, 3.941778, 1.4945], [-1.249893, 7.824723, 1.4945], [1.31821, 7.918855, 1.4945], [-1.344453, 11.719434, 1.4945], [2.962551, 4.00061, 0.0], [-0.069089, 7.76589, 0.0], [1.34368, 1.88264, 1.4945], [1.549782, 9.88386, 1.4945], [4.292307, 1.058985, 0.0], [-1.398845, 10.707515, 0.0], [0.013924, 4.824265, 1.4945], [2.879537, 6.942235, 1.4945]]}, "structure_after_relaxing_A": {"symbols": ["O", "O", "O", "O", "O", "O", "O", "O", "O", "O", "O", "O", "In", "Al", "Al", "Al", "Al", "Al", "Ga", "Al"], "cell": [[5.719, 0.0, 0.0], [-2.825538, 11.7665, 0.0], [0.0, 0.0, 2.991377]], "positions": [[0.130026, 1.704424, -0.0], [2.676046, 1.827926, -0.0], [0.146342, 5.991405, 0.0], [2.881606, 6.191232, 0.0], [0.140126, 9.754584, 0.0], [2.70518, 9.880491, 0.0], [4.210912, 0.00256, 1.495688], [1.424695, 3.702192, 1.495688], [4.318171, 3.898916, 1.495688], [-1.184681, 7.866078, 1.495688], [1.354309, 8.023661, 1.495688], [-1.382546, 11.601289, 1.495688], [2.917899, 4.030094, 0.0], [-0.014992, 7.859652, 0.0], [1.282607, 1.700144, 1.495688], [1.525015, 9.928914, 1.495688], [4.250602, 0.947341, -0.0], [-1.425714, 10.669448, -0.0], [0.052796, 4.944843, 1.495688], [2.926214, 7.139809, 1.495688]]}}, {"material": "β-Al₁.₂₅Ga₀.₇₅O₃", "is_an_ordered_model_of_an_alloy": true, "strains_along_the_cell_vectors_in_the_plane_percent": [0.51, 1.05], "principal_strains_in_the_plane_percent": [0.38, 1.38], "strain_along_the_growth_percent": -1.03, "mean_bonds_A": {"Al–O": 1.934, "Al–O in tetrahedra": 1.786, "Ga–O in tetrahedra": 1.841}, "electronic_permittivity_r2scan": 3.25, "share_of_exact_exchange": 0.307, "orbitals_of_the_edges_r2scan": {"valence": {"O 2p": 0.98, "Al 3p": 0.006, "Ga 4p": 0.006}, "conduction": {"O 2s": 0.303, "O 2p": 0.068, "Al 3s": 0.231, "Al 3p": 0.005, "Ga 4s": 0.379, "Ga 4p": 0.013}}, "gap_eV": {"r²SCAN": 4.125, "HSE06": 5.265, "dielectric-dependent hybrid": 6.611, "that hybrid with spin–orbit coupling": 6.612}, "structure_before_relaxing_A": {"symbols": ["O", "O", "O", "O", "O", "O", "O", "O", "O", "O", "O", "O", "Al", "Al", "Al", "Al", "Al", "Ga", "Ga", "Ga"], "cell": [[5.719, 0.0, 0.0], [-2.825538, 11.7665, 0.0], [0.0, 0.0, 2.942515]], "positions": [[0.162876, 1.941473, 0.0], [2.730979, 2.035605, 0.0], [0.068316, 5.836184, 0.0], [2.825146, 5.930316, 0.0], [0.162483, 9.730896, 0.0], [2.730585, 9.825028, 0.0], [4.237915, 0.047066, 1.471258], [1.575252, 3.847646, 1.471258], [4.143355, 3.941778, 1.471258], [-1.249893, 7.824723, 1.471258], [1.31821, 7.918855, 1.471258], [-1.344453, 11.719434, 1.471258], [2.962551, 4.00061, 0.0], [-0.069089, 7.76589, 0.0], [1.34368, 1.88264, 1.471258], [1.549782, 9.88386, 1.471258], [4.292307, 1.058985, 0.0], [-1.398845, 10.707515, 0.0], [0.013924, 4.824265, 1.471258], [2.879537, 6.942235, 1.471258]]}, "structure_after_relaxing_A": {"symbols": ["O", "O", "O", "O", "O", "O", "O", "O", "O", "O", "O", "O", "Al", "Al", "Al", "Al", "Al", "Ga", "Ga", "Ga"], "cell": [[5.719, 0.0, 0.0], [-2.825538, 11.7665, 0.0], [0.0, 0.0, 2.92761]], "positions": [[0.16337, 1.872821, -0.0], [2.760244, 2.029358, -0.0], [0.072129, 5.909464, -0.0], [2.825507, 5.846727, -0.0], [0.17699, 9.722821, -0.0], [2.676679, 9.866108, -0.0], [4.244466, 0.060048, 1.463805], [1.57974, 3.789906, 1.463805], [4.11093, 3.942416, 1.463805], [-1.212639, 7.828242, 1.463805], [1.311989, 7.960958, 1.463805], [-1.332207, 11.780032, 1.463805], [2.939381, 3.969422, -0.0], [-0.02975, 7.777104, -0.0], [1.357014, 1.863068, 1.463805], [1.51102, 9.927269, 1.463805], [4.299271, 1.058977, 0.0], [-1.417072, 10.700194, -0.0], [0.004972, 4.812959, 1.463805], [2.892581, 6.94711, 1.463805]]}}], "superlattice": {"thicknesses_A": {"β-Al₁.₂₅Ga₀.₇₅O₃": 10.2, "β-Al₁.₅In₀.₂₅Ga₀.₂₅O₃": 10.5}, "atoms_held": [2, 5, 9, 12, 16, 19, 22, 25, 29, 32, 36, 39, 44, 47, 50, 53, 58, 61, 64, 67, 71, 74, 78, 81, 85, 88, 93, 96, 100, 103, 107, 110, 113, 116, 121, 124, 127, 130, 135, 138], "structure_before_relaxing_A": {"symbols": ["O", "O", "O", "O", "O", "O", "O", "O", "O", "O", "O", "O", "O", "O", "O", "O", "O", "O", "O", "O", "O", "O", "O", "O", "O", "O", "O", "O", "O", "O", "O", "O", "O", "O", "O", "O", "O", "O", "O", "O", "O", "O", "Al", "Al", "Al", "Al", "Al", "Al", "Al", "Al", "Al", "Al", "Al", "Al", "Al", "Al", "Al", "Al", "Al", "Al", "Ga", "Ga", "Ga", "Ga", "Ga", "Ga", "Ga", "Ga", "Ga", "Ga", "O", "O", "O", "O", "O", "O", "O", "O", "O", "O", "O", "O", "O", "O", "O", "O", "O", "O", "O", "O", "O", "O", "O", "O", "O", "O", "O", "O", "O", "O", "O", "O", "O", "O", "O", "O", "O", "O", "O", "O", "O", "O", "In", "In", "In", "Al", "Al", "Al", "Al", "Al", "Al", "Al", "Al", "Al", "Al", "Al", "Al", "Al", "Al", "Al", "Al", "Al", "Al", "Ga", "Ga", "Ga", "Ga", "Al", "Al", "Al"], "cell": [[5.719, 0.0, 0.0], [-2.825538, 11.7665, 0.0], [0.0, 0.0, 20.716454]], "positions": [[0.16337, 1.872821, 0.0], [0.16337, 1.872821, 2.92761], [0.16337, 1.872821, 5.85522], [0.16337, 1.872821, 8.78283], [2.760244, 2.029358, 2.92761], [2.760244, 2.029358, 5.85522], [2.760244, 2.029358, 8.78283], [0.072129, 5.909464, 0.0], [0.072129, 5.909464, 2.92761], [0.072129, 5.909464, 5.85522], [0.072129, 5.909464, 8.78283], [2.825507, 5.846727, 2.92761], [2.825507, 5.846727, 5.85522], [2.825507, 5.846727, 8.78283], [0.17699, 9.722821, 0.0], [0.17699, 9.722821, 2.92761], [0.17699, 9.722821, 5.85522], [0.17699, 9.722821, 8.78283], [2.676679, 9.866108, 2.92761], [2.676679, 9.866108, 5.85522], [2.676679, 9.866108, 8.78283], [4.244466, 0.060048, 1.463805], [4.244466, 0.060048, 4.391415], [4.244466, 0.060048, 7.319025], [1.57974, 3.789906, 1.463805], [1.57974, 3.789906, 4.391415], [1.57974, 3.789906, 7.319025], [1.57974, 3.789906, 10.246635], [4.11093, 3.942416, 1.463805], [4.11093, 3.942416, 4.391415], [4.11093, 3.942416, 7.319025], [-1.212639, 7.828242, 1.463805], [-1.212639, 7.828242, 4.391415], [-1.212639, 7.828242, 7.319025], [-1.212639, 7.828242, 10.246635], [1.311989, 7.960958, 1.463805], [1.311989, 7.960958, 4.391415], [1.311989, 7.960958, 7.319025], [1.493331, 0.013532, 1.463805], [1.493331, 0.013532, 4.391415], [1.493331, 0.013532, 7.319025], [1.493331, 0.013532, 10.246635], [2.939381, 3.969422, 0.0], [2.939381, 3.969422, 2.92761], [2.939381, 3.969422, 5.85522], [2.939381, 3.969422, 8.78283], [-0.02975, 7.777104, 2.92761], [-0.02975, 7.777104, 5.85522], [-0.02975, 7.777104, 8.78283], [1.357014, 1.863068, 1.463805], [1.357014, 1.863068, 4.391415], [1.357014, 1.863068, 7.319025], [1.51102, 9.927269, 1.463805], [1.51102, 9.927269, 4.391415], [1.51102, 9.927269, 7.319025], [1.51102, 9.927269, 10.246635], [4.299271, 1.058977, 0.0], [4.299271, 1.058977, 2.92761], [4.299271, 1.058977, 5.85522], [4.299271, 1.058977, 8.78283], [-1.417072, 10.700194, 2.92761], [-1.417072, 10.700194, 5.85522], [-1.417072, 10.700194, 8.78283], [0.004972, 4.812959, 1.463805], [0.004972, 4.812959, 4.391415], [0.004972, 4.812959, 7.319025], [2.892581, 6.94711, 1.463805], [2.892581, 6.94711, 4.391415], [2.892581, 6.94711, 7.319025], [2.892581, 6.94711, 10.246635], [0.130026, 1.704424, 11.742324], [0.130026, 1.704424, 14.733701], [0.130026, 1.704424, 17.725078], [2.676046, 1.827926, 11.742324], [2.676046, 1.827926, 14.733701], [2.676046, 1.827926, 17.725078], [2.676046, 1.827926, 0.0], [0.146342, 5.991405, 11.742324], [0.146342, 5.991405, 14.733701], [0.146342, 5.991405, 17.725078], [2.881606, 6.191232, 11.742324], [2.881606, 6.191232, 14.733701], [2.881606, 6.191232, 17.725078], [2.881606, 6.191232, 0.0], [0.140126, 9.754584, 11.742324], [0.140126, 9.754584, 14.733701], [0.140126, 9.754584, 17.725078], [2.70518, 9.880491, 11.742324], [2.70518, 9.880491, 14.733701], [2.70518, 9.880491, 17.725078], [2.70518, 9.880491, 0.0], [4.210912, 0.00256, 10.246635], [4.210912, 0.00256, 13.238012], [4.210912, 0.00256, 16.229389], [4.210912, 0.00256, 19.220766], [1.424695, 3.702192, 13.238012], [1.424695, 3.702192, 16.229389], [1.424695, 3.702192, 19.220766], [4.318171, 3.898916, 10.246635], [4.318171, 3.898916, 13.238012], [4.318171, 3.898916, 16.229389], [4.318171, 3.898916, 19.220766], [-1.184681, 7.866078, 13.238012], [-1.184681, 7.866078, 16.229389], [-1.184681, 7.866078, 19.220766], [1.354309, 8.023661, 10.246635], [1.354309, 8.023661, 13.238012], [1.354309, 8.023661, 16.229389], [1.354309, 8.023661, 19.220766], [-1.382546, 11.601289, 13.238012], [-1.382546, 11.601289, 16.229389], [-1.382546, 11.601289, 19.220766], [2.917899, 4.030094, 11.742324], [2.917899, 4.030094, 14.733701], [2.917899, 4.030094, 17.725078], [-0.014992, 7.859652, 11.742324], [-0.014992, 7.859652, 14.733701], [-0.014992, 7.859652, 17.725078], [-0.014992, 7.859652, 0.0], [1.282607, 1.700144, 10.246635], [1.282607, 1.700144, 13.238012], [1.282607, 1.700144, 16.229389], [1.282607, 1.700144, 19.220766], [1.525015, 9.928914, 13.238012], [1.525015, 9.928914, 16.229389], [1.525015, 9.928914, 19.220766], [4.250602, 0.947341, 11.742324], [4.250602, 0.947341, 14.733701], [4.250602, 0.947341, 17.725078], [-1.425714, 10.669448, 11.742324], [-1.425714, 10.669448, 14.733701], [-1.425714, 10.669448, 17.725078], [-1.425714, 10.669448, 0.0], [0.052796, 4.944843, 10.246635], [0.052796, 4.944843, 13.238012], [0.052796, 4.944843, 16.229389], [0.052796, 4.944843, 19.220766], [2.926214, 7.139809, 13.238012], [2.926214, 7.139809, 16.229389], [2.926214, 7.139809, 19.220766]]}, "structure_after_relaxing_A": {"symbols": ["O", "O", "O", "O", "O", "O", "O", "O", "O", "O", "O", "O", "O", "O", "O", "O", "O", "O", "O", "O", "O", "O", "O", "O", "O", "O", "O", "O", "O", "O", "O", "O", "O", "O", "O", "O", "O", "O", "O", "O", "O", "O", "Al", "Al", "Al", "Al", "Al", "Al", "Al", "Al", "Al", "Al", "Al", "Al", "Al", "Al", "Al", "Al", "Al", "Al", "Ga", "Ga", "Ga", "Ga", "Ga", "Ga", "Ga", "Ga", "Ga", "Ga", "O", "O", "O", "O", "O", "O", "O", "O", "O", "O", "O", "O", "O", "O", "O", "O", "O", "O", "O", "O", "O", "O", "O", "O", "O", "O", "O", "O", "O", "O", "O", "O", "O", "O", "O", "O", "O", "O", "O", "O", "O", "O", "In", "In", "In", "Al", "Al", "Al", "Al", "Al", "Al", "Al", "Al", "Al", "Al", "Al", "Al", "Al", "Al", "Al", "Al", "Al", "Al", "Ga", "Ga", "Ga", "Ga", "Al", "Al", "Al"], "cell": [[5.719, 0.0, 0.0], [-2.825538, 11.7665, 0.0], [0.0, 0.0, 20.716454]], "positions": [[0.164194, 1.791067, -0.024938], [0.173256, 1.846882, 2.906588], [0.16337, 1.872821, 5.85522], [0.169269, 1.793505, 8.790053], [2.759068, 2.020916, 2.914149], [2.760244, 2.029358, 5.85522], [2.755226, 1.995384, 8.776186], [0.096305, 5.954191, 0.014134], [0.070781, 5.913635, 2.928787], [0.072129, 5.909464, 5.85522], [0.095211, 5.956977, 8.757693], [2.813734, 5.857773, 2.906211], [2.825507, 5.846727, 5.85522], [2.826524, 5.86812, 8.830742], [0.130226, 9.74229, -0.022768], [0.1747, 9.722216, 2.92493], [0.17699, 9.722821, 5.85522], [0.178479, 9.728984, 8.777588], [2.67493, 9.876437, 2.922031], [2.676679, 9.866108, 5.85522], [2.670744, 9.854258, 8.7938], [4.231115, 0.049676, 1.457282], [4.244466, 0.060048, 4.391415], [4.243113, 0.051479, 7.311747], [1.570375, 3.789133, 1.457268], [1.57974, 3.789906, 4.391415], [1.576186, 3.78664, 7.310634], [1.517918, 3.741935, 10.12066], [4.095232, 3.972058, 1.481345], [4.11093, 3.942416, 4.391415], [4.111306, 3.951458, 7.287645], [-1.220835, 7.828514, 1.453325], [-1.212639, 7.828242, 4.391415], [-1.218471, 7.832925, 7.31827], [-1.186852, 7.866635, 10.255821], [1.313545, 7.980605, 1.441679], [1.311989, 7.960958, 4.391415], [1.314563, 7.965546, 7.318034], [1.489652, -0.048357, 1.380619], [1.493331, 0.013532, 4.391415], [1.495539, -0.007056, 7.333378], [1.463212, -0.079518, 10.334762], [2.918958, 3.971332, 0.041426], [2.93024, 3.972301, 2.935896], [2.939381, 3.969422, 5.85522], [2.929728, 3.953533, 8.720306], [-0.036179, 7.786023, 2.921363], [-0.02975, 7.777104, 5.85522], [-0.026562, 7.811381, 8.776731], [1.361172, 1.818575, 1.4348], [1.357014, 1.863068, 4.391415], [1.356568, 1.83657, 7.327259], [1.519731, 9.929461, 1.442803], [1.51102, 9.927269, 4.391415], [1.512202, 9.927735, 7.318976], [1.51376, 9.93062, 10.274861], [4.284312, 1.025303, -0.022589], [4.299441, 1.046955, 2.919456], [4.299271, 1.058977, 5.85522], [4.288944, 1.028888, 8.787667], [-1.415728, 10.708965, 2.90523], [-1.417072, 10.700194, 5.85522], [-1.423623, 10.687306, 8.809685], [-0.002077, 4.827694, 1.459259], [0.004972, 4.812959, 4.391415], [0.003537, 4.823039, 7.319825], [2.884157, 6.940597, 1.419548], [2.892581, 6.94711, 4.391415], [2.890337, 6.943495, 7.33162], [2.903512, 7.036765, 10.264227], [0.127958, 1.77591, 11.748294], [0.130026, 1.704424, 14.733701], [0.130951, 1.749242, 17.731662], [2.68986, 1.849107, 11.750133], [2.676046, 1.827926, 14.733701], [2.683765, 1.842467, 17.72541], [2.749926, 1.995062, -0.011341], [0.103476, 5.940143, 11.712164], [0.146342, 5.991405, 14.733701], [0.109706, 5.938532, 17.76413], [2.860229, 6.119977, 11.849253], [2.881606, 6.191232, 14.733701], [2.86318, 6.160938, 17.685435], [2.826848, 5.912469, -0.123443], [0.137105, 9.754867, 11.745684], [0.140126, 9.754584, 14.733701], [0.132259, 9.740154, 17.743796], [2.70479, 9.890809, 11.751067], [2.70518, 9.880491, 14.733701], [2.700171, 9.896413, 17.726581], [2.707717, 9.904054, -0.024038], [4.225284, 0.029748, 10.250678], [4.215836, 0.00784, 13.234809], [4.210912, 0.00256, 16.229389], [4.215029, 0.027446, 19.227508], [1.446678, 3.703501, 13.217802], [1.424695, 3.702192, 16.229389], [1.51015, 3.740378, 19.35321], [4.219727, 3.915551, 10.044929], [4.324916, 3.880895, 13.227881], [4.318171, 3.898916, 16.229389], [4.204252, 3.919435, 19.423307], [-1.184429, 7.868714, 13.23813], [-1.184681, 7.866078, 16.229389], [-1.225434, 7.817777, 19.224857], [1.307313, 8.002876, 10.270314], [1.34879, 8.022546, 13.236595], [1.354309, 8.023661, 16.229389], [1.353225, 7.987174, 19.224058], [-1.384774, 11.618737, 13.251512], [-1.382546, 11.601289, 16.229389], [-1.366909, 11.645362, 19.200511], [2.962066, 4.014247, 11.687165], [2.917899, 4.030094, 14.733701], [2.942048, 4.026208, 17.777269], [-0.021031, 7.830877, 11.74637], [-0.014992, 7.859652, 14.733701], [-0.029932, 7.827393, 17.742352], [-0.038111, 7.812849, -0.017288], [1.317551, 1.776175, 10.272259], [1.288029, 1.726851, 13.248008], [1.282607, 1.700144, 16.229389], [1.319112, 1.757113, 19.215301], [1.520645, 9.930189, 13.238317], [1.525015, 9.928914, 16.229389], [1.520703, 9.925083, 19.217525], [4.267088, 0.967574, 11.749861], [4.250602, 0.947341, 14.733701], [4.261547, 0.955995, 17.724374], [-1.423752, 10.676486, 11.770466], [-1.425714, 10.669448, 14.733701], [-1.424187, 10.674678, 17.726219], [-1.420699, 10.687705, -0.042087], [0.038527, 4.86858, 10.213117], [0.063294, 4.930525, 13.236629], [0.052796, 4.944843, 16.229389], [0.028048, 4.869161, 19.270402], [2.924868, 7.145998, 13.264791], [2.926214, 7.139809, 16.229389], [2.899883, 7.034713, 19.212701]]}}, "run_times": ["r²SCAN relaxation of a strained layer in the DFT code, 2 runs (20 atoms): 28 to 33 s each on 16 vCPUs (AMD EPYC).", "r²SCAN bands and permittivity of a strained layer in the DFT code, 2 runs (20 atoms): 58 to 63 s each on 16 vCPUs (AMD EPYC).", "r²SCAN, HSE06, dielectric-dependent hybrid and spin–orbit levels of a strained layer in the DFT code, 2 runs (20 atoms): 78 to 79 s each on 16 vCPUs (AMD EPYC).", "r²SCAN relaxation of the superlattice (140 atoms): 84 s on 16 vCPUs (AMD EPYC)."]}